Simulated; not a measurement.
{"formula": "Ag3Br3F", "space_group": "Cmcm", "property": "orbital make-up of the electronic states", "method": {"name": "r²SCAN+rVV10, with Löwdin's projections of the states", "program": "our DFT code", "known_error": "In our tests on 61 crystals, our DFT code and VASP agreed within 0.05 eV on a centre and 1 point on a share nine times in ten, but another choice of orbitals often changes a share by 10 to 60% of itself, and typically moves a centre by 0.1 eV, or by 0.3 for an early metal's d and 0.7 for a metal's p."}, "notes": ["Our DFT code projects the states on free atoms' orbitals, made orthogonal by Löwdin's method, and our own script averages over energy, so counts and shares are approximate.", "A shell's centre is the mean energy of the middle 80% of its filled states, over all its element's atoms, and its marks are the means around their 10% and 90% points. Its count includes its share of the bonds, so a formally empty shell has one too.", "What a shell has below the lowest energy that is counted, as in the 2s bands of N, O and F, is left out, so its count can be short.", "Energies are from the Fermi level, and states are counted down to −12 eV. A shell may have gaps between its marks, so its centre is a mean and needn't be a level. Weight in a distant band can pull a mark far out, and the centre too.", "Densities of states are of both spins, and are converged to about 5%, except beside narrow peaks and in dips. Those at the Fermi level are averaged over about 0.1 eV, so beside a steep edge they take in its tail.", "The rest of the states lies in shells that aren't named, such as most elements' outer s, or in no orbital, as between the atoms. Most metals' empty p shells aren't projected on, so their neighbours' counts and shares take in part of that weight.", "These states are calculated without spin–orbit coupling, which would split Br 4p."], "caution": "The crystal's structure or ground state is in some doubt; see the notes after the results.", "structure": {"cell": {"a": 9.587, "b": 12.14, "c": 5.462}, "sites": [["Ag", "4c", 0, 0.1301, 0.25], ["Ag", "8g", 0.2188, 0.376, 0.25], ["Br", "4c", 0, 0.8829, 0.25], ["Br", "8g", 0.2168, 0.6221, 0.25], ["F", "4c", 0, 0.3281, 0.25]], "relaxed_in": "r²SCAN+rVV10", "starting_structure": "a calculated one from the Alexandria database"}, "values": {"filled_shells": {"Ag 4d": {"electrons_per_atom": 9.8, "centre_eV": -2.72, "lower_mark_eV": -4.3, "upper_mark_eV": -1.2}, "Br 4p": {"electrons_per_atom": 5.4, "centre_eV": -2.87, "lower_mark_eV": -4.8, "upper_mark_eV": -0.6}, "F 2p": {"electrons_per_atom": 5.7, "centre_eV": -3.59, "lower_mark_eV": -5.3, "upper_mark_eV": -1.3}}, "states_at_the_fermi_level_per_eV_per_atom": 0.49, "mean_states_per_eV_per_atom_in_ranges_from_the_fermi_level": {"−1.5 to 0 eV": 0.83, "−0.3 to 0 eV": 0.57, "0 to 0.3 eV": 0.34, "0 to 1.5 eV": 0.095}, "shares_at_the_fermi_level_percent": {"Br 4p": 54, "Ag 4d": 40, "F 2p": 4, "the rest": 2}, "states_at_the_fermi_level_per_eV_per_atom_of_its_element": {"Ag 4d": 0.46, "Br 4p": 0.62, "F 2p": 0.15}}, "ground_state": {"method": "r²SCAN+rVV10", "program": "our DFT code", "energy_above_hull_meV_per_atom": 15, "magnetic_order": "none"}, "notes_on_the_results": {"notes": ["Within 1.5 eV of the Fermi level the density of states, per eV and atom and averaged over about 0.1 eV, is highest (1.08) at −0.60 eV. Within 1.5 eV of the Fermi level it is lowest (0.000) at +1.35 eV.", "The remaining notes are on the crystal's structure and ground state.", "By the formula's charges, there are holes on its Ag or its anions, which r²SCAN+rVV10 may spread too far. So the real crystal may have moments or a gap, as most other salts with such holes do in our calculations."]}, "run_times": {"this_property": ["Our DFT code, r²SCAN+rVV10 single point with density of states (14 atoms, 175 k-points, 972-point k-mesh for the density of states): 75 s on 16 vCPUs (Intel Xeon)."]}}